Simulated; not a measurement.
{"formula": "GdN", "space_group": "Fm-3m", "property": "relaxed structure and ground state", "method": {"name": "r²SCAN+rVV10", "program": "dft", "in_general": "The crystal is relaxed with density functional theory in a plane-wave PAW code, using r²SCAN+rVV10, with spin. That is r²SCAN, a meta-GGA functional, with the nonlocal rVV10 term for dispersion forces. DFT starts from a learned potential's guess (PET-MAD or PET-OMat) where that lies near the starting structure, and from the starting structure too where the guess goes far. A few collinear magnetic orders are tried wherever a moment survives, and the relaxation keeps the starting symmetry unless such an order lowers it. All this is at 0 K, for perfectly ordered crystals, without zero-point energy, spin–orbit coupling or a Hubbard U."}, "structure": {"cell": {"a": 4.958}, "sites": [["Gd", "4a", 0, 0, 0], ["N", "4b", 0.5, 0.5, 0.5]], "relaxed_in": "r²SCAN+rVV10", "starting_structure": "a measured one from the Crystallography Open Database", "before_relaxation": {"space_group": "Fm-3m", "cell": {"a": 4.999}, "sites": [["Gd", "4a", 0, 0, 0], ["N", "4b", 0.5, 0.5, 0.5]]}}, "values": {"volume_Å3_per_atom": 15.24, "density_g_per_cm3": 9.33, "formation_energy_eV_per_atom": -1.862, "cohesive_energy_eV_per_atom": 6.41, "band_gap_eV": 0.0, "magnetic_order": "ferromagnetic", "net_spin_moment_μB_per_formula_unit": 7.0, "largest_atomic_spin_moment_μB": 6.92}, "measured": ["Measured at an unlisted temperature: a = 4.999 Å (Wyckoff, Crystal Structures, volume 1, 1963; COD 9008638). The relaxed volume is 2.4% smaller."], "notes_on_the_results": {"notes": ["Relaxed GdN: space group Fm-3m, 2 atoms in the primitive cell, 15.24 Å³ per atom, 9.33 g/cm³", "Neighbours: Gd has 6 N at 2.48 Å and 12 Gd at 3.51 Å [GdN₆ octahedron]. N has 6 Gd at 2.48 Å.", "Formation energy: −1.862 eV per atom, from ferromagnetic hcp Gd (space group P6_3/mmc) and N₂ molecules.", "Magnetism: ferromagnetic, with a net moment of 7.00 μB per formula unit (μ₀M = 2.677 T). The pairs that N bridges at over 140° are Gd–N–Gd at 4.96 Å (180°). The moments within atomic spheres, whose radii are about 0.4 of each atom's shortest bond and so grow with it, are Gd 6.92, N −0.14 μB.", "This is the lowest state found from six collinear starts. On the structure relaxed from parallel spins, rougher runs with fewer k-points give the states these energies in meV per Gd, by the share of Gd–Gd pairs that are opposed: parallel, 0; 1/3 at 3.51 Å and 1/3 at 4.96 Å, +8.0; half at 3.51 Å and 2/3 at 4.96 Å, +11.6; half at 3.51 Å and all at 4.96 Å, +11.9. With each relaxed and with the full k-points, the best other state of short period lies 11.4 meV per Gd higher. An order that turns over less often, as with two layers up and two down, or unevenly, as with one spin in four, lies closer to parallel spins, at +7.4 meV per Gd with the full k-points, but isn't counted as the best other state. The gap depends on that small lead: on the k-points of the final runs in r²SCAN+rVV10, the opposed order at +11.4 meV per Gd has a gap of about 0.4 eV, where this one has none. The list leaves out further states, from +12.3 up.", "Band gap (r²SCAN+rVV10): none, as the valence and conduction bands overlap, by at least 0.49 eV. The density of states at the Fermi level, averaged over about 0.1 eV, is 0.03 per eV per atom. Its spin polarisation is 100%, in favour of the majority spin. It is a half-metal: the minority spin has a gap of 1.29 eV, with the Fermi level 0.91 eV above the gap's lower edge."]}, "run_times": {"this_calculation": ["r²SCAN+rVV10 single point, 6 runs (spin-polarised): from 3 s (2 atoms, 7×7×7 k-mesh) to 27 s (8 atoms, 432 k-points, light settings) on 4 vCPUs (AMD EPYC), summing to 89 s.", "r²SCAN+rVV10 single point, 2 runs (8 atoms, spin-polarised): 12 s (432 k-points, light settings) and 31 s (2,048 k-points) on 16 vCPUs (AMD EPYC).", "r²SCAN+rVV10 relaxation (2 atoms, 14×14×14 k-mesh, spin-polarised, 5 steps): 18 s on 4 vCPUs (AMD EPYC).", "r²SCAN+rVV10 relaxation, 4 runs (spin-polarised): from 8 s (2 atoms, 19×19×19 k-mesh, 2 steps) to 1.9 min (8 atoms, 2,048 k-points, 5 steps) on 16 vCPUs (AMD EPYC), summing to 2.8 min.", "r²SCAN+rVV10 single point with band energies, 5 runs (2 atoms, 8,192 k-points, spin-polarised): from 13 s (bands at 8 k-points) to 19 s (bands at 693 k-points) on 4 vCPUs (AMD EPYC), summing to 75 s.", "Together these used 68 vCPU-minutes."]}}